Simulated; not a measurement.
{"formula": "V3Te", "space_group": "Pm-3n", "property": "Bader charges", "method": {"name": "r²SCAN, with Bader's analysis of the density", "program": "our DFT code", "known_error": "In our tests on over 100 crystals, our DFT code's and VASP's mean charges of an element differed by 0.01 e in the median, and by about 0.3 e at most, in perchlorates, where our DFT code's match a calculation with all the electrons."}, "notes": ["A Bader charge is not an oxidation state: in a salt it's usually smaller, and in an alloy it also counts how the atoms share the space.", "Our own script averages the atoms' charges, and gives any maximum of the density on a bond between two like atoms of a non-metal or metalloid to those atoms.", "Electrons between the atoms, as in an electride, count as an atom's unless the density has a maximum there.", "The values leave out spin–orbit coupling."], "values": {"mean_charges_e": {"V": 0.47, "Te": -1.41}, "mean_basin_volumes_Å3": {"V": 11.8, "Te": 22.7}}, "structure": {"cell": {"a": 4.882}, "sites": [["V", "6c", 0.25, 0, 0.5], ["Te", "2a", 0, 0, 0]], "relaxed_in": "r²SCAN", "starting_structure": "a calculated one from the Alexandria database"}, "ground_state": {"method": "r²SCAN", "program": "our DFT code", "energy_above_hull_meV_per_atom": 130, "magnetic_order": "none"}, "run_times": {"this_property": ["Our DFT code, r²SCAN single point with Bader charges (8 atoms, 686 k-points): 13 s on 4 vCPUs (AMD EPYC)."]}}